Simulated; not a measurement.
{"formula": "Sr2SnSe5", "space_group": "P2_12_12", "property": "relaxed structure and ground state", "method": {"name": "vdW-DF3-opt2", "program": "VASP 6.6.1", "in_general": "The crystal is relaxed with density functional theory in VASP, a plane-wave PAW code, using vdW-DF3-opt2, a nonlocal van der Waals functional, with spin. DFT starts from a learned potential's guess (PET-MAD or PET-OMat) where that lies near the starting structure, and from the starting structure too where the guess goes far. A few collinear magnetic orders are tried wherever a moment survives, and the relaxation keeps the starting symmetry unless such an order lowers it. All this is at 0 K, for perfectly ordered crystals, without zero-point energy, spin–orbit coupling or a Hubbard U. VASP gives the energies, forces and stresses, and our own optimiser moves the atoms and the cell, with the stress corrected for the finite cutoff."}, "structure": {"cell": {"a": 12.121, "b": 16.486, "c": 8.564}, "sites": [["Sr", "4c", 0.1166, 0.1782, 0.2561], ["Sr", "4c", 0.1184, 0.1789, 0.7586], ["Sr", "4c", 0.2476, 0.4299, 0.2417], ["Sr", "4c", 0.2482, 0.4299, 0.7382], ["Sn", "4c", 0.0531, 0.6067, 0.5015], ["Sn", "4c", 0.0881, 0.6706, 0.9851], ["Se", "2a", 0, 0, 0.3365], ["Se", "2a", 0, 0, 0.8339], ["Se", "2b", 0, 0.5, 0.27], ["Se", "2b", 0, 0.5, 0.7269], ["Se", "4c", 0.0574, 0.8889, 0.5134], ["Se", "4c", 0.0615, 0.8898, 0.0145], ["Se", "4c", 0.1249, 0.3245, 0.9945], ["Se", "4c", 0.1351, 0.3176, 0.4949], ["Se", "4c", 0.1274, 0.7386, 0.7154], ["Se", "4c", 0.1298, 0.749, 0.2369], ["Se", "4c", 0.2394, 0.0716, 0.5143], ["Se", "4c", 0.2491, 0.5692, 0.9869]], "relaxed_in": "vdW-DF3-opt2", "starting_structure": "a measured one from the Crystallography Open Database", "before_relaxation": {"space_group": "P2_12_12", "cell": {"a": 12.057, "b": 16.583, "c": 8.639}, "sites": [["Sr", "4c", 0.1148, 0.1787, 0.2545], ["Sr", "4c", 0.1172, 0.1793, 0.7584], ["Sr", "4c", 0.2457, 0.4294, 0.2415], ["Sr", "4c", 0.247, 0.4291, 0.7404], ["Sn", "4c", 0.053, 0.6034, 0.5], ["Sn", "4c", 0.0927, 0.674, 0.9855], ["Se", "2a", 0, 0, 0.3489], ["Se", "2a", 0, 0, 0.8433], ["Se", "2b", 0, 0.5, 0.273], ["Se", "2b", 0, 0.5, 0.7204], ["Se", "4c", 0.0579, 0.8914, 0.5117], ["Se", "4c", 0.061, 0.8933, 0.0115], ["Se", "4c", 0.1179, 0.3254, 0.9945], ["Se", "4c", 0.1279, 0.3186, 0.495], ["Se", "4c", 0.1309, 0.7389, 0.723], ["Se", "4c", 0.1333, 0.7482, 0.2344], ["Se", "4c", 0.2424, 0.0731, 0.5132], ["Se", "4c", 0.2454, 0.5698, 0.9876]]}}, "values": {"volume_Å3_per_atom": 26.74, "density_g_per_cm3": 5.35, "formation_energy_eV_per_atom": -1.232, "band_gap_eV": 0.78, "least_direct_gap_eV": 0.88, "magnetic_order": "none"}, "measured": ["Measured at an unlisted temperature: a = 12.057 Å, b = 16.583 Å and c = 8.639 Å (Assoud et al., Chemistry of Materials, 2004; COD 4000404). The relaxed volume is 0.9% smaller. In the measured cell, the relaxed fractional coordinates put every atom within 0.11 Å of its measured place. One Se atom's 2 nearest Se in the measured crystal lie at a mean of 2.40 Å, and in the relaxed one the same atoms lie at a mean of 2.50 Å. Either the calculation or the measurement may be at fault, since published coordinates are often much less sure than the cell."], "notes_on_the_results": {"notes": ["Relaxed Sr₂SnSe₅: space group P2_12_12, 64 atoms in the primitive cell, 26.74 Å³ per atom, 5.35 g/cm³", "Neighbours: Sr1, Sr2, Sr3 and Sr4 have 9 Se at 3.08 to 3.52 Å. Sn1 has 6 Se (5 at 2.58 to 2.98 and 1 at 3.39 Å). Sn2 has 4 Se (2 at 2.57, 1 at 2.58 and 1 at 2.61 Å) [SnSe₄, with angles of 98 to 141°]. Se1 and Se2 have 2 Se at 2.48 to 2.50 Å (104 to 105° apart) and 4 Sr at 3.33 to 3.34 Å. Se3 and Se4 have 2 Sn at 2.69 to 2.73 Å (87 to 88° apart) and 2 Sr at 3.22 Å. Se5 and Se6 have 1 Se at 2.48 to 2.50 Å and 4 Sr at 3.19 to 3.29 Å. Se7, Se8, Se11 and Se12 have 1 Sn at 2.57 to 2.60 Å and 4 Sr at 3.08 to 3.29 Å. Se9 has 2 Sn at 2.61 and 2.98 Å and 3 Sr (1 at 3.27, 1 at 3.30 and 1 at 3.52 Å). Se10 has 2 Sn at 2.57 and 3.39 Å and 3 Sr (1 at 3.22, 1 at 3.26 and 1 at 3.34 Å). The shortest Sn–Sn distance is 3.75 Å.", "Formation energy: −1.232 eV per atom, from fcc Sr (space group Fm-3m), white Sn (space group I4_1/amd; vdW-DF3-opt2 puts this form 13 meV per atom lower than grey Sn) and trigonal Se (space group P3_121).", "Magnetism: no moments survive from a start with parallel spins.", "Band gap (vdW-DF3-opt2): 0.78 eV, indirect, from the zone-boundary point k = (0, 0, 0.5) to Γ. The least direct gap is 0.88 eV, at a point near k = (0, 0.17, 0). Here k is in the reciprocal axes of the conventional cell."]}, "run_times": {"this_calculation": ["The learned potential PET-MAD, first guess at the structure, which DFT may not use (64 atoms): 13 s on 4 vCPUs (AMD EPYC).", "VASP, vdW-DF3-opt2 single point, 2 runs (64 atoms): 15 min (4 k-points, spin-polarised, light settings) and 37 min (12 k-points) on 32 vCPUs (AMD EPYC).", "The learned potential PET-OMat, finite-difference Hessian to precondition DFT's relaxation (64 atoms): 15 s on 4 vCPUs (Intel Xeon).", "VASP, vdW-DF3-opt2 relaxation (64 atoms, 8 k-points, 5 steps): 2.0 h on 32 vCPUs (AMD EPYC).", "VASP, vdW-DF3-opt2 single point with band energies (64 atoms, 12 k-points, bands at 71 k-points): 3.2 h on 32 vCPUs (AMD EPYC).", "Together these used 192 vCPU-hours."]}}